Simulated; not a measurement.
{"formula": "CoIn2Te4", "space_group": "I-42m", "property": "magnetic ordering temperature, exchange couplings and magnons", "method": {"name": "r²SCAN+rVV10 fit to collinear orders' energies, with a classical Monte Carlo", "program": "The DFT code and UppASD 6.0.2", "known_error": "On insulators in our tests, it came within a quarter of the measured ordering temperature for 8 of 17, and was mostly too high."}, "notes": ["These values belong to the calculated collinear order, which may well not be the real one, and another order would have others.", "The couplings are from the energies of collinear orders, with the relaxed crystal held. 12 runs were made, in cells of up to 28 atoms. The k-meshes have 24 to 75 points.", "The model leaves out anisotropy, which can hold a collinear order against a small gain.", "The Curie–Weiss temperature is much rougher than an ordering temperature, and can have the wrong sign where couplings compete.", "A coupling's neighbours are the number of such pairs that an atom of its first site has, on average.", "With the same couplings, quantum spins S would have mean-field and Curie–Weiss temperatures (S + 1)/S times as large as these classical ones.", "The values leave out spin–orbit coupling.", "The remaining notes are on the crystal's structure and ground state.", "Without a U, the gap in r²SCAN+rVV10 of a compound with moments on an open d shell can be several times too narrow.", "r²SCAN+rVV10 can choose the wrong magnetic order, or give one to a crystal that really has none.", "r²SCAN puts the magnetic metals Cr, Fe and Co too low in energy beside many of their compounds, so this crystal's energy above the hull may be too high."], "caution": "Some of these results are doubtful; see the notes after them.", "structure": {"cell": {"a": 6.189, "c": 12.114}, "sites": [["Co", "2a", 0, 0, 0], ["In", "4d", 0, 0.5, 0.25], ["Te", "8i", 0.2417, 0.2417, 0.3949]], "relaxed_in": "r²SCAN+rVV10", "starting_structure": "a calculated one from the Alexandria database"}, "values": {"neel_temperature_K": null, "mean_field_temperature_K": null, "curie_weiss_temperature_K": -123, "model_keeps_the_order": false, "magnon_bandwidth_meV": null, "mean_spins_with_what_they_induce_μB": {"Co": 3.0}, "chief_couplings": [{"pair": "Co–Co", "distance_Å": 6.19, "neighbours": 4, "spins": "half opposed", "J_meV": -0.16}, {"pair": "Co–Co", "distance_Å": 7.47, "neighbours": 8, "spins": "half opposed", "J_meV": -1.99}, {"pair": "Co–Co", "distance_Å": 8.75, "neighbours": 4, "spins": "opposed", "J_meV": -3.79}]}, "ground_state": {"method": "r²SCAN+rVV10", "program": "dft", "energy_above_hull_meV_per_atom": 43, "magnetic_order": "antiferromagnetic"}, "notes_on_the_results": {"notes": ["They are fitted to E = −Σ J e·e over pairs of unit vectors, so a positive J favours parallel spins. There are 3 couplings, out to 8.8 Å, which take in those of longer bonds. The fit misses the energies by 0.22 meV per spin, where those energies span 24 meV per spin.", "All of one atom's couplings add up to: Co +15.2 meV. In such a sum each counts as positive where it favours this order. In the model, parallel spins lie 23 meV per spin above this order, with the structure held.", "Cooled in UppASD, the model ends in a spiral or canted state, 1.0 meV per spin below this order. That gain is 11.9% of the cooled state's energy. In that state the Co–Co pairs at 7.47 Å that are parallel in this order have a mean cosine of −0.31, and the Co–Co pairs at 7.47 Å that are opposed in this order have a mean cosine of −0.23.", "In a classical Monte Carlo (UppASD) the cooled state orders at 38 K, against 66 K in mean field. Since that state isn't the collinear order that was calculated, neither of its temperatures is given as a value. The order's stiffness depends on distant couplings, which stand in for all longer ones, so the Monte Carlo's figure is rough."]}, "run_times": {"this_property": ["r²SCAN+rVV10 single point, 12 runs (spin-polarised): from 7 s (14 atoms, 48 k-points) to 45 s (28 atoms, 24 k-points) on 16 vCPUs, summing to 4.0 min.", "UppASD, classical Heisenberg Monte Carlo temperature scan with the model's ground state (2 spins and 16 couplings per cell, supercells of some thousands of spins): 33 s on 16 vCPUs (AMD EPYC).", "Together these used 73 vCPU-minutes."]}}